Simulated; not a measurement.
{"formula": "KTl2AlF6", "space_group": "Fm-3m", "property": "elastic stiffness", "method": {"name": "r²SCAN, from the stresses under strains of about 1% with the atoms relaxed, at 0 K", "program": "dft", "known_error": "In our tests of r²SCAN on semiconductors and insulators without moments, the bulk modulus was typically 6% from the measured one (167 crystals), and the shear modulus 4%, mostly too high (57)."}, "notes": ["The constants are the independent ones, in Voigt's notation.", "The values leave out spin–orbit coupling.", "The remaining notes are on the crystal's structure and ground state.", "Without spin–orbit coupling, the gap in r²SCAN of a halide of Tl or Pb is typically about 10% too narrow.", "With spin–orbit coupling a gap in r²SCAN is usually too narrow, so it needn't be nearer the real one than the gap without."], "caution": "Some of these results are doubtful; see the notes after them.", "values": {"bulk_modulus_GPa": null, "shear_modulus_GPa": null, "young_modulus_GPa": null, "poisson_ratio": null, "elastically_stable": false, "elastic_constants_GPa": {"C11": 95.4, "C12": 25.1, "C44": -1.8}, "density_g_per_cm3": 6.03}, "structure": {"cell": {"a": 8.656}, "sites": [["K", "4a", 0, 0, 0], ["Tl", "8c", 0.25, 0.25, 0.25], ["Al", "4b", 0.5, 0.5, 0.5], ["F", "24e", 0.2905, 0, 0]], "relaxed_in": "r²SCAN", "starting_structure": "a calculated one from the Open Quantum Materials Database"}, "ground_state": {"method": "r²SCAN", "program": "dft", "energy_above_hull_meV_per_atom": 0, "magnetic_order": "none"}, "notes_on_the_results": {"notes": ["The crystal is mechanically unstable, and has no moduli: the strain ε₆ lowers its energy. That strain's stiffness is so near zero that a small error could reverse this."]}, "run_times": {"this_property": ["r²SCAN relaxation in a fixed cell for the elastic constants, 3 runs (10 atoms, 5×5×5 k-mesh): from 6 s (1 step) to 28 s (4 steps) on 4 vCPUs (Intel Xeon), summing to 59 s."]}}